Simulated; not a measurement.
{"formula": "Zr2Au3Al2", "space_group": "C2/m", "property": "Bader charges", "method": {"name": "r²SCAN, with Bader's analysis of the density", "program": "our DFT code", "known_error": "In our tests on over 100 crystals, our DFT code's and VASP's mean charges of an element differed by 0.01 e in the median, and by about 0.3 e at most, in perchlorates, where our DFT code's match a calculation with all the electrons."}, "notes": ["Sites are numbered by element in the order of the structure's list, and are given only where an element's atoms differ by 0.05 e or more.", "A Bader charge is not an oxidation state: in a salt it's usually smaller, and in an alloy it also counts how the atoms share the space.", "Our own script averages the atoms' charges, and gives any maximum of the density on a bond between two like atoms of a non-metal or metalloid to those atoms.", "Electrons between the atoms, as in an electride, count as an atom's unless the density has a maximum there.", "The values leave out spin–orbit coupling."], "values": {"mean_charges_e": {"Zr": 1.48, "Au": -1.75, "Al": 1.15}, "charges_of_unlike_sites_e": {"Au1": -2.37, "Au2": -1.45}, "mean_basin_volumes_Å3": {"Zr": 15.8, "Au": 25.2, "Al": 9.9}}, "structure": {"cell": {"a": 10.065, "b": 3.994, "c": 6.953, "beta": 114.57}, "sites": [["Zr", "4i", 0.3509, 0, 0.2094], ["Au", "2a", 0, 0, 0], ["Au", "4i", 0.1203, 0, 0.445], ["Al", "4i", 0.3553, 0, 0.7898]], "relaxed_in": "r²SCAN", "starting_structure": "a calculated one from the Alexandria database"}, "ground_state": {"method": "r²SCAN", "program": "our DFT code", "energy_above_hull_meV_per_atom": 69, "magnetic_order": "none"}, "run_times": {"this_property": ["Our DFT code, r²SCAN single point with Bader charges (7 atoms, 756 k-points): 13 s on 16 vCPUs (AMD EPYC)."]}}